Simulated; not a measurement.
{"formula": "ZnIn2TeSe3", "space_group": "P1", "property": "Seebeck coefficient against doping and temperature", "of": {"carriers": "electrons"}, "method": {"name": "Boltzmann equation at a constant relaxation time, on HSE06's bands with spin–orbit coupling, as our own script fitted them to its levels and r²SCAN's", "program": "The DFT code and BoltzTraP2 26.3.1", "known_error": "In our only tests with gaps over 1 eV in r²SCAN, on three oxides and TiCoSb, whose gaps reach 2.2 eV, it fell short of all 14 measured coefficients, typically by a third."}, "notes": ["BoltzTraP2 interpolated the bands from 407 k-points that symmetry leaves distinct, and misses further points near the edges by about 1 meV.", "Each mass is that of one parabolic band with as many electrons and the same conductivity or Seebeck coefficient.", "The values without an axis are for grains of all orientations side by side. In so low a symmetry the axes are the conductivity's principal ones, which are found anew at each doping and temperature.", "While one sign of carrier conducts, the coefficient depends on how the relaxation time changes with energy, and not on its length. The second set of values has scattering in proportion to the density of states, which in doped crystals missed measurements by more, nearly always falling short, and sometimes had the wrong sign.", "Doping only moves the Fermi level in the static crystal's bands, which is crude at 10²¹ per cm³. Phonon drag and polarons are left out, and whether the crystal can be so doped or so heated isn't calculated.", "The remaining notes are on the crystal's structure and ground state.", "The gap in r²SCAN+rVV10 is typically 20 to 30% too narrow, by our tests."], "caution": "Some of these results are doubtful; see the notes after them.", "values": {"net_doping_per_cm3": [1e+18, 1e+19, 1e+20, 1e+21], "seebeck_coefficient_microvolt_per_K": {"300 K": [-253, -93, -27, null], "600 K": [-344, -162, -58, null], "900 K": [-403, -216, -92, null]}, "seebeck_coefficient_with_scattering_by_density_of_states_microvolt_per_K": {"300 K": [-204, -56, -2, null], "600 K": [-287, -110, -4, null], "900 K": [-338, -151, -14, null]}, "seebeck_coefficient_by_axis_microvolt_per_K": {"best conducting": {"300 K": [-253, -93, -28, null], "600 K": [-344, -163, -60, null], "900 K": [-404, -217, -97, null]}, "second": {"300 K": [-254, -94, -26, null], "600 K": [-344, -163, -56, null], "900 K": [-403, -215, -89, null]}, "third": {"300 K": [-253, -93, -26, null], "600 K": [-343, -162, -56, null], "900 K": [-402, -214, -88, null]}}, "conductivity_over_relaxation_time_1e18_per_ohm_m_s": {"300 K": [0.18, 1.6, 11, null], "600 K": [0.16, 1.5, 11, null], "900 K": [0.15, 1.4, 11, null]}, "conductivity_over_relaxation_time_by_axis_1e18_per_ohm_m_s": {"best conducting": {"300 K": [0.21, 1.9, 14, null], "600 K": [0.19, 1.8, 13, null], "900 K": [0.18, 1.7, 13, null]}, "second": {"300 K": [0.17, 1.6, 11, null], "600 K": [0.16, 1.5, 11, null], "900 K": [0.15, 1.4, 10, null]}, "third": {"300 K": [0.15, 1.4, 9.4, null], "600 K": [0.14, 1.3, 9.2, null], "900 K": [0.12, 1.2, 8.8, null]}}, "undoped_seebeck_coefficient_microvolt_per_K": {"900 K": -480}, "undoped_seebeck_coefficient_with_scattering_by_density_of_states_microvolt_per_K": {"900 K": -848}, "undoped_seebeck_coefficient_by_axis_microvolt_per_K": {"best conducting": {"900 K": -233}, "second": {"900 K": -723}, "third": {"900 K": -659}}, "undoped_conductivity_over_relaxation_time_1e18_per_ohm_m_s": {"900 K": 0.00025}, "undoped_conductivity_over_relaxation_time_by_axis_1e18_per_ohm_m_s": {"best conducting": {"900 K": 0.00035}, "second": {"900 K": 0.00021}, "third": {"900 K": 0.00019}}, "undoped_carriers_of_each_sign_per_cm3": {"900 K": 1300000000000000.0}, "fermi_level_above_the_conduction_band_bottom_eV": {"300 K": [0.0, 0.1, 0.4, null], "600 K": [-0.07, 0.08, 0.39, null], "900 K": [-0.17, 0.04, 0.36, null]}, "conductivity_mass_in_electron_masses": {"300 K": [0.16, 0.17, 0.25, null], "600 K": [0.17, 0.18, 0.25, null], "900 K": [0.19, 0.2, 0.26, null]}, "seebeck_mass_in_electron_masses": {"300 K": [0.15, 0.15, 0.19, null], "600 K": [0.16, 0.16, 0.21, null], "900 K": [0.17, 0.17, 0.23, null]}, "highest_power_factor_over_relaxation_time_1e10_W_per_m_K2_s": {"300 K": 1.5, "600 K": 4.9, "900 K": 12}, "doping_at_that_power_factor_per_cm3": {"300 K": 5e+18, "600 K": 2e+20, "900 K": 2e+20}, "seebeck_coefficient_at_that_power_factor_microvolt_per_K": {"300 K": -133, "600 K": -54, "900 K": -82}, "with_a_coefficient_of_at_least_100_microvolt_per_K": {"highest_power_factor_over_relaxation_time_1e10_W_per_m_K2_s": {"600 K": 4.2, "900 K": 8.5}, "doping_at_that_power_factor_per_cm3": {"600 K": 2e+19, "900 K": 7e+19}, "seebeck_coefficient_at_that_power_factor_microvolt_per_K": {"600 K": -132, "900 K": -101}}, "gap_of_these_bands_eV": 1.55}, "structure": {"cell": {"a": 5.817, "b": 5.836, "c": 7.105, "alpha": 113.3, "beta": 113.18, "gamma": 90.82}, "sites": [["Zn", "1a", 0, 0, 0], ["In", "1a", 0.2588, 0.7745, 0.5139], ["In", "1a", 0.4881, 0.5154, 0.0026], ["Te", "1a", 0.8619, 0.3536, 0.2822], ["Se", "1a", 0.0892, 0.1414, 0.7466], ["Se", "1a", 0.385, 0.9214, 0.26], ["Se", "1a", 0.6464, 0.6243, 0.7455]], "relaxed_in": "r²SCAN+rVV10", "starting_structure": "a calculated one from the Open Quantum Materials Database"}, "ground_state": {"method": "r²SCAN+rVV10", "program": "dft", "energy_above_hull_meV_per_atom": 9, "magnetic_order": "none"}, "notes_on_the_results": {"notes": ["The bands are r²SCAN's, corrected by a fit to HSE06's own levels at 44 k-points. Near the edges the fit misses a point that is left out of it by about 1 meV, on average.", "The bands have a gap of 1.55 eV, against a gap of 1.18 eV in r²SCAN with spin–orbit coupling.", "Within 0.3 eV of their bottom, the conduction bands have minima at Γ (one valley).", "The undoped values hang on the gap, and the coefficient above all on the assumption that electrons and holes have the same relaxation time. At 900 K they hold only for a perfect crystal, since a real one's defects can outnumber so few carriers. At 900 K the coefficient can be tens of μV/K off, since the sums count no state over 18 kT from the Fermi level. At 300 and 600 K the gap is too wide for the sums to give them.", "A null Seebeck coefficient at one doping is where the Fermi level would lie over 0.5 eV beyond the gap, which wasn't calculated.", "The highest power factor is sought among the dopings of 10¹⁷ to 10²¹ per cm³ that give the coefficient the carriers' own sign, and leave the Fermi level within 0.5 eV of the gap. At 600 and 900 K it is still rising at one of those limits. At 600 and 900 K its coefficient is under 100 μV/K in size, so the carriers' own conduction of heat would leave a poor thermoelectric."]}, "run_times": {"this_property": ["r²SCAN single point (7 atoms, 4×4×4 k-mesh): 17 s on 4 vCPUs (AMD EPYC).", "r²SCAN single point (7 atoms, 240 k-points): 18 s on 16 vCPUs (AMD EPYC).", "r²SCAN single point with band energies (7 atoms, 4×4×4 k-mesh, bands at 196 k-points): 18 s on 16 vCPUs (AMD EPYC).", "r²SCAN single point with band energies (7 atoms, 4×4×4 k-mesh, bands at 7 k-points): 17 s on 4 vCPUs (AMD EPYC).", "r²SCAN+SOC single point with band energies, 6 runs (7 atoms, 4×4×4 k-mesh): from 16 s (bands at 14 k-points) to 42 s (bands at 122 k-points) on 16 vCPUs (AMD EPYC), summing to 2.8 min.", "Gaussian-process model of a hybrid's correction to the bands, 3 runs: 2 s each on 4 vCPUs (AMD EPYC), summing to 6 s.", "HSE06+SOC single point with band energies, 2 runs (7 atoms, 3×3×3 k-mesh, light settings): 1.9 min (bands at 12 k-points) and 3.3 min (bands at 18 k-points) on 16 vCPUs (AMD EPYC).", "BoltzTraP2, band interpolation and Boltzmann transport (7 atoms, 10 bands, 407 irreducible k-points): 9 s on 4 vCPUs (AMD EPYC).", "BoltzTraP2, band interpolation and search for valleys (7 atoms, 10 bands, 407 irreducible k-points): 6 s on 4 vCPUs (AMD EPYC).", "Together these used 2.4 vCPU-hours."]}}